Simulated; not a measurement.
{"formula": "NdOs2Si2", "space_group": "I4/mmm", "property": "surface energy and work function", "of": {"face": "(0 0 1)", "terminations": ["Si, with 2 Os at 1.14 Å beneath it as cut", "Nd, with Si at 1.32 Å beneath it as cut"]}, "method": {"name": "r²SCAN on a slab", "program": "our DFT code", "known_error": "In our r²SCAN tests, work functions were 0.2 eV too low on average and up to 0.7 (37 faces of 16 crystals), and five elements' mean surface energies within 21% of measurement; compounds' are untested."}, "notes": ["The surface stress is rough: in our test on one face of a metal, it went from 0.8 to 1.9 N/m with the mesh and the thickness.", "The cut breaks 22.7 Nd–Os (3.24 Å), 22.7 Nd–Si (3.25 Å) and 5.7 Si–Si (2.64 Å) bonds per nm², for the two new faces together.", "The slab's two sides differ, so its energy and stress are their means, and any pair of numbers is in the order of the terminations.", "The slab is bare and stoichiometric. A learned potential (PET-OMat) chose its cut and starting positions, from which r²SCAN relaxed it, with its middle held. A reconstruction may have been missed, and no other thickness was tried.", "The values leave out spin–orbit coupling.", "The remaining notes are on the crystal's structure and ground state.", "Nd is calculated as trivalent, with its 4f electrons held in the core, so their moment and levels are left out. Its PAW file is pslibrary's, regenerated with an added f projector that was set by agreement with VASP.", "The ground state's values with spin–orbit coupling are our DFT code's without it, plus the changes that VASP finds in r²SCAN, since our DFT code can't add it with our PAW files that hold 4f electrons in the core."], "structure": {"cell": {"a": 4.201, "c": 9.852}, "sites": [["Nd", "2a", 0, 0, 0], ["Os", "4d", 0, 0.5, 0.25], ["Si", "4e", 0, 0, 0.3658]], "relaxed_in": "r²SCAN", "starting_structure": "a calculated one from the Materials Project", "slab": {"atoms": 15, "thickness_A": 14.8, "surface_cell": {"a": 4.2, "b": 4.2, "gamma": 90.0}}}, "values": {"mean_surface_energy_J_per_m2": 1.63, "work_function_eV": [4.89, 2.31], "mean_tensile_surface_stress_averaged_over_directions_N_per_m": 0.3, "outer_atoms_move_out_from_slab_middle_A": [{"Si": -0.13}, {"Nd": -0.26}]}, "ground_state": {"method": "r²SCAN", "program": "our DFT code", "energy_above_hull_meV_per_atom": 0, "magnetic_order_without_4f_moments": "none"}, "notes_on_the_results": {"notes": ["Another cut of this face gives 1.58 J/m²."]}, "run_times": {"this_property": ["The learned potential PET-OMat, first guess at the structure, which DFT may not use (5 atoms): 11 s on 4 vCPUs (AMD EPYC).", "The learned potential PET-OMat, screening and relaxations of candidate slabs, 3 runs (at most 112 atoms): from 30 s (1 face) to 96 s (12 faces) on 16 vCPUs (AMD EPYC), summing to 2.7 min.", "Our DFT code, r²SCAN relaxation in a fixed cell, 5 runs (cell with vacuum): from 19 s (15 atoms, 81 k-points, 5 steps) to 76 s (40 atoms, 35 k-points, 5 steps) on 16 vCPUs (AMD EPYC), summing to 3.6 min.", "Our DFT code, r²SCAN single point, 4 runs: from 32 s to 59 s (both of those: 5 atoms, 2,366 k-points) on 4 vCPUs (AMD EPYC), summing to 3.0 min.", "Our DFT code, r²SCAN single point, 6 runs: from 21 s (10 atoms, 1,400 k-points) to 77 s (40 atoms, 70 k-points, cell with vacuum) on 16 vCPUs (AMD EPYC), summing to 4.7 min.", "Together these used 3.2 vCPU-hours.", "These runs were for 5 cuts of its faces together."]}}